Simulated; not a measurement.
{"step": "SiH3Br* → SiH2Br* + H*", "face": "W(110)", "about": "Part of a network of reactions for the thermal atomic layer deposition of W on itself. The slab was cut from the crystal at rev-vdW-DF2's lattice (a = 3.172 Å), and is 6.7 Å thick, with its lowest 50% of atoms held. In rev-vdW-DF2's tests of this slab with Cl, CO and an adatom, a finer k-mesh than the energies' moved an energy of adsorption by up to 0.04 eV (2.1%), a wider cell (where the site was the same) by 0.010 eV (0.5%), and more held layers by 0.02 eV (0.8%), where the percentages are of those energies' mean size.", "method": "Plane-wave PAW DFT in our DFT code. rev-vdW-DF2 made the structures and vibrations, from starts that learned potentials proposed, and r²SCAN+rVV10, optB88-vdW and RPBE are single points on those structures. optB88-vdW is close kin to rev-vdW-DF2, so their agreement shows little, and RPBE has no dispersion, so it binds large fragments too weakly. A star marks what is adsorbed. Each fragment is alone in its cell on a clean face, where a film that grows is crowded and rough. Energies are electronic, with no zero-point energy unless they say so. The slab is W64, with its lowest 32 atoms held, in a cell of 1.14 nm² by 25 Å, with a dipole correction. Its k-mesh is 3×3 for structures and 3×3 for energies, which are extrapolated from a Gaussian smearing of 0.2 eV. Each energy had a search for lower electronic states. rev-vdW-DF2's also tested for a magnet, and the other methods have spin only where it found one. Wavenumbers are with the slab held still, so by the reduced mass the stretch of a bond to one of its atoms is too low, by up to about half where that atom is much the lighter. Reactants and products are each at their lowest found, and apart, from runs that aren't among those timed here. For a metal complex that any cycle doses, a whole silane, H2, O2, O3 and N2O, that is only among the forms in which it lands from the gas. Free molecules and solids were relaxed in rev-vdW-DF2 too, in cells and meshes of their own, and each method has one cutoff for them and the slab. Atoms count as bonded within 1.22 times the sum of their covalent radii plus 0.1 Å, and hollows of different stacking aren't told apart.", "search": "The learned potential PET-MAD began 18 scans and 40 guesses with the bonds half made, and refined the lowest, which it also tried at 24 other places. Another learned potential climbed from 32 copies of the lowest tops. DFT tried 3 of the lowest paths, and a lower one may exist. Moves between sites and conformers are taken to be faster than the step. One calculator jumped between all these structures, which is the likely cause of any warning on its trajectory's energy.", "known_errors": ["Against 15 barriers of small molecules on Ru, Rh, Ir and NiAl, derived from measurements (three are those of functionals that match molecular beams, one of them RPBE), the mean absolute error was 0.41 eV (46% of the mean size) in rev-vdW-DF2, 0.50 (55%) in r²SCAN+rVV10, 0.35 (39%) in optB88-vdW and 0.16 (18%) in RPBE. On average rev-vdW-DF2 put the 7 from the gas 0.56 eV (77%) too low, the 5 splittings on the surface 0.29 eV (31%) too low and the 3 recombinations 0.28 eV (22%) too high. In rev-vdW-DF2, 29 differences between them of over 0.2 eV (0.87 on average) were 58% off, and 86% had the right sign. So rev-vdW-DF2 missed our pass mark (0.2 eV and 25%, with differences under 50% off and 85% right in sign). RPBE met it. Trends between faces are barely tested. No measured case had a halogen, a precursor or a large ligand, or was on Mo or a silicide.", "A random 162 steps were searched again on PET-MAD alone, about three times as hard and from another seed. In rev-vdW-DF2 its top was over 0.1 eV lower (about 14% of a typical barrier) in 24, and that much higher in 11. Only 10 of the lower ones were converged saddles that lead to the products, and those were at most 0.5 eV lower.", "As a test of the program alone, VASP made r²SCAN+rVV10 single points on the same structures for 1099 steps of smaller fragments without spin. Its barriers differed from our DFT code's by a mean 0.004 eV (0.6% of their mean size), and by at most 0.03."], "outcome": "The top is a saddle that was converged on DFT's forces, with a negative curvature along its mode. DFT relaxations from its two sides gave the structures before and after it. Those could stop at 0.05 eV/Å, so either may be a shelf and no true minimum.", "top_above_the_reactants_eV": {"rev-vdW-DF2": 0.01, "r²SCAN+rVV10": 0.02, "optB88-vdW": 0.02, "RPBE": 0.02, "range": "0.01 eV, of values near zero (0.01 eV without RPBE)"}, "top_above_the_free_molecule_eV": {"rev-vdW-DF2": -2.76, "r²SCAN+rVV10": -3.23, "optB88-vdW": -2.54, "RPBE": -2.07, "range": "1.16 eV, 44% of their mean size (0.69 eV without RPBE)", "signs": "agree"}, "reaction_energy_eV": {"rev-vdW-DF2": -0.4, "r²SCAN+rVV10": -0.45, "optB88-vdW": -0.4, "RPBE": -0.42, "range": "0.05 eV, 12% of their mean size (0.05 eV without RPBE)", "signs": "agree"}, "rates": {"about": "By transition-state theory, at kT/h over the highest in free energy of the top and the two sides, with no tunnelling, diffusion or count of equivalent paths. Where two fragments meet, a constant is per site, and is to be multiplied by both coverages. The adsorbate's atoms vibrate harmonically on a rigid slab, with imaginary modes and those under 50 cm⁻¹ raised to that, which understates the entropy of what is loosely bound.", "°C": [200, 300, 400], "forward": {"rev-vdW-DF2_zero_point_change_to_the_top_eV": -0.03, "rev-vdW-DF2_prefactor_over_the_top_at_300_°C_per_s": "6.2e+12", "log10_rate_constant_per_s": {"rev-vdW-DF2": [12.9, 12.9, 13.0], "r²SCAN+rVV10": [12.9, 12.9, 12.9], "optB88-vdW": [12.9, 12.9, 12.9], "RPBE": [12.9, 12.9, 12.9], "range": [0.0, 0.0, 0.1], "range_without_RPBE": [0.0, 0.0, 0.1]}}, "backward": {"rev-vdW-DF2_zero_point_change_to_the_top_eV": -0.02, "rev-vdW-DF2_prefactor_over_the_top_at_300_°C_per_s": "7.5e+12", "log10_rate_constant_per_s": {"rev-vdW-DF2": [8.6, 9.4, 9.9], "r²SCAN+rVV10": [8.0, 8.9, 9.5], "optB88-vdW": [8.6, 9.4, 9.9], "RPBE": [8.4, 9.2, 9.8], "range": [0.6, 0.5, 0.4], "range_without_RPBE": [0.6, 0.5, 0.4]}}, "from_the_gas": {"about": "Of an ideal gas that is trapped at every collision, and then either leaves or takes this step, on 15 sites a nm².", "collisions_per_site_and_s_at_10_Pa": [7700.0, 7000.0, 6400.0], "log10_chance_per_collision": {"rev-vdW-DF2": [0.0, 0.0, 0.0], "r²SCAN+rVV10": [0.0, 0.0, 0.0], "optB88-vdW": [0.0, 0.0, 0.0], "RPBE": [0.0, 0.0, 0.0], "range": [0.0, 0.0, 0.0], "range_without_RPBE": [0.0, 0.0, 0.0]}}}, "in_rev-vdW-DF2": {"apart": {"SiH3Br*": "Si to 3 W; H to 1 W (×3)", "H*": "H to 3 W", "SiH2Br*": "Si to 3 W; H to 1 W (×2)"}, "along_the_path": {"before": {"eV_against_the_top_on_the_structures_mesh": -0.01, "parting_Si1–H3_Å": 1.75, "bonded": "Si to 3 W; H to 1 W (×3)"}, "top": {"eV_against_the_top_on_the_structures_mesh": 0.0, "parting_Si1–H3_Å": 1.9, "bonded": "Si to 3 W; H to 1 W (×3)"}, "after": {"eV_against_the_top_on_the_structures_mesh": -0.4, "parting_Si1–H3_Å": 3.24, "bonded": "Si to 3 W; H to 1 W (×2); H to 3 W"}}, "at_the_top": {"bonds_to_the_slab_Å": {"Si1–W(s)": [2.48, 2.54, 2.62], "H2–W(s)": [1.87], "H3–W(s)": [1.8], "H4–W(s)": [1.84]}, "own_bonds_Å": {"Si1–H2": 1.73, "Si1–H3": 1.9, "Si1–H4": 1.72, "Si1–Br5": 2.23}, "bader_charge_e": -0.73, "bader_charges_e": {"Si1": 1.33, "H2": -0.52, "H3": -0.38, "H4": -0.52, "Br5": -0.63}, "work_function_eV": {"clean": 5.02, "with_it": 5.05}, "d_band_centre_of_the_bonded_atoms_when_clean_eV": 0.0, "largest_move_of_a_slab_atom_Å": 0.1, "wavenumbers_cm-1": "306i 39 59 145 217 260 404 498 594 635 1007 1075 1463 1556 1660", "structure_Å": "Si1 0.00 0.00 1.89; H2 -1.38 1.04 1.91; H3 -1.21 -1.45 1.71; H4 1.21 1.22 1.87; Br5 0.16 -0.26 4.10; W(s) -1.49 1.13 0.05; W(s) -0.53 -1.58 0.05; W(s) 1.35 1.09 0.04"}}, "doubts": ["Some of these results are doubtful; see the notes after them."], "notes_on_the_results": {"doubts": ["On PET-MAD the molecule broke as it landed in 33 of 40 tries, so it probably also has a faster way to split than this one."]}, "run_times": ["a search for a fragment's poses with the learned potential PET-MAD (69 atoms): 181 s on 16 vCPUs (AMD EPYC).", "a search for a step's saddles with the learned potential PET-MAD (69 atoms): 1,285 s on 16 vCPUs (Intel Xeon).", "rev-vdW-DF2 search for a saddle and its ends in our DFT code, with the learned potential PET-MAD choosing the steps (69 atoms): 1,059 s on 16 vCPUs (AMD EPYC).", "rev-vdW-DF2 relaxation of a slab in our DFT code (64 atoms): 78 s on 16 vCPUs (Intel Xeon).", "rev-vdW-DF2 single point on a slab in our DFT code, with a search for lower electronic states, 3 runs (64 to 69 atoms): 122 to 407 s each on 16 vCPUs (AMD EPYC, Intel Xeon).", "r²SCAN+rVV10 single point on a slab in our DFT code, with a search for lower electronic states, 2 runs (64 to 69 atoms): 151 to 165 s each on 16 vCPUs (AMD EPYC).", "optB88-vdW single point on a slab in our DFT code, with a search for lower electronic states, 2 runs (64 to 69 atoms): 45 s each on 16 vCPUs (AMD EPYC).", "RPBE single point on a slab in our DFT code, with a search for lower electronic states, 2 runs (64 to 69 atoms): 29 to 71 s each on 16 vCPUs (AMD EPYC, Intel Xeon).", "searches for saddles and their ends with a learned potential, and not DFT (69 atoms): 17 s on one shared H100.", "rev-vdW-DF2 force constants of an adsorbate by finite differences in our DFT code (69 atoms): 1,935 s on 16 vCPUs (Intel Xeon)."]}